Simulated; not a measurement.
{"formula": "TiF3", "space_group": "C2/c", "property": "lattice thermal conductivity", "of": {"temperature_K": 300}, "method": {"name": "the phonons' Boltzmann equation with three-phonon, four-phonon and isotope scattering but none by spins, and wave-like tunnelling between branches, on forces from r²SCAN+U", "program": "The DFT code, phono3py 4.13 and FourPhonon 1.3, with our own scripts for the force constants", "known_error": "Our test against measurement left out runs that failed such a check."}, "notes": ["The forces are those of the ferromagnetic state that was calculated, at 0 K. Heat that the spins carry is left out, and so is their scattering of phonons. That scattering would lower the lattice's part, above all where the spins are disordered. In our test at 300 K, MnF₂, MnO and MnTe, and NiO and Fe₂O₃ with a U, came out at 0.7 to 1.4 times their measured conductivities, but Cr₂O₃ at 3.4 times.", "An element's sites are numbered in the order in which the structure lists them.", "Wavevectors q are in the reciprocal axes of the conventional cell.", "The remaining notes are on the crystal's structure and ground state.", "In our tests on five chlorides and bromides, the gap in r²SCAN with a U was up to 1.5 eV too narrow. We have tested no fluoride, whose gap may be several eV too narrow.", "r²SCAN+U can choose the wrong magnetic order, or give one to a crystal that really has none.", "A U can give moments to a compound with one d electron that really has none, as it does the metal SrVO₃, and VO₂, whose ions really pair.", "With a U, an order of the d orbitals can distort a crystal far more than it really does."], "caution": "Some of these results are doubtful; see the notes after them.", "structure": {"cell": {"a": 8.957, "b": 5.312, "c": 5.487, "beta": 122.1}, "sites": [["Ti", "4c", 0.25, 0.25, 0], ["F", "4e", 0, 0.6457, 0.25], ["F", "8f", 0.2007, 0.051, 0.2444]], "relaxed_in": "r²SCAN+U (U = 1.4 eV on Ti)", "starting_structure": "a measured one from the Crystallography Open Database"}, "values": {"conductivity_W_per_m_K": null}, "ground_state": {"method": "r²SCAN+U", "program": "dft", "energy_above_hull_meV_per_atom": 0, "magnetic_order": "ferromagnetic"}, "notes_on_the_results": {"notes": ["The conductivity isn't settled, since the fitted force constants miss the cubic forces by 31.3%, where the limit is 25%. That is a failure of the fit, which in a magnet or a metal can come of the electrons changing their state as the atoms move.", "The solution itself came to 4.18 W/(m K), as a mean over directions. That and the figures below may be far off, and count as no values. The force constants were fitted to the forces in 178 randomly displaced supercells, with Born charges found by perturbation theory with PBEsol+U, on the crystal as relaxed in that, with a U of 4 eV on Ti.", "By direction, the solution came to 3.69 W/(m K) along a, 3.54 along b and 4.77 along c, and its principal values are 3.54, 3.68 and 5.30. The lowest lies along b.", "The heat capacity is 2.51 MJ/(m³ K). In displacements as large as classical thermal motion's, the cubic forces are 21% of the harmonic ones. The strongest bonds set that figure, which says little of a loosely held atom. Over all the modes, most of which carry little heat, the phonons' widths are on average 4.4% of their frequencies. Four-phonon collisions make 11% of the scattering of those that carry the heat.", "Half of the heat is carried by phonons below 85 cm⁻¹, and nine tenths below 355, in a spectrum that reaches 692. Half is carried by free paths of over 5.2 nm, in modes that hold 4.9% of the heat capacity. Half is carried by phonons that are faster than 3.1 km/s, and half by those that live longer than 1.8 ps. These medians follow whichever modes still carry the heat, so more scattering can raise them.", "By frequency, in steps of 50 cm⁻¹ from zero, the shares of the heat are 25, 33, 10, 7, 4, 8, 2, 5 and 4%, with 2% above 450. By branch, counted from the lowest at each wavevector, the first 6 carry 28, 22, 12, 2, 3 and 2%, and the other 18 together 31%.", "These are the 8 modes with the largest shares of the heat on this mesh of 1,386 wavevectors, each with its number of equivalent wavevectors, its frequency, speed and lifetime, and their joint share: branch 2 at q = (0, 1/11, 1/9), ×4, 35 cm⁻¹, 4.5 km/s, 11 ps, 1.1%; branch 1 at q = (0, 1/11, 1/9), ×4, 22 cm⁻¹, 3.4 km/s, 18 ps, 1.0%; branch 1 at q = (1/7, 1/11, −1/9), ×4, 17 cm⁻¹, 3.1 km/s, 19 ps, 0.9%; branch 2 at q = (1/7, 0, −1/9), ×2, 31 cm⁻¹, 4.8 km/s, 12 ps, 0.9%; branch 3 at q = (1/7, 1/11, 0), ×4, 36 cm⁻¹, 4.4 km/s, 9.3 ps, 0.8%; branch 2 at q = (1/7, 0, 0), ×2, 16 cm⁻¹, 3.0 km/s, 32 ps, 0.8%; branch 2 at q = (1/7, 1/11, −1/9), ×4, 22 cm⁻¹, 2.6 km/s, 24 ps, 0.8%; branch 3 at q = (0, 0, 1/9), ×2, 40 cm⁻¹, 4.9 km/s, 10 ps, 0.8%. The modes nearest Γ also stand for the longer waves that the mesh misses, so their shares, and those of the lowest frequencies, depend on the mesh.", "It would be 11% higher without four-phonon scattering, the same with one isotope of each element, and 3% lower by relaxation times, which treat every collision as resisting the flow. Tunnelling between modes gives 15% of it, or 0.62 W/(m K), which is left out of the shares of the heat above. Our own correction for the longest sound waves, which phono3py's mesh samples poorly, gives 5% of the conductivity. In grains of 100 nm, whose walls scatter every phonon, it is 3.78 W/(m K), or 90% as much. Of the heat in those grains, tunnelling aside, half is carried below 92 cm⁻¹ and nine tenths below 368, and the lowest three branches carry 58%. With the bulk crystal's tunnelling, the conductivity within such a grain is 3.36 W/(m K) along a, 3.27 along b and 4.27 along c. Tunnelling isn't calculated again for the mean values without four-phonon scattering, with one isotope of each element and in grains, but is held at 0.62 W/(m K).", "By the fitted force constants, the lowest optical mode at Γ is 93 cm⁻¹, with 100% of its kinetic energy on F (91% on F2); and the lowest mode of the waves that double the cell, at q = (1/2, 1/2, 1/2), is 68 cm⁻¹, with 52% of its kinetic energy on Ti and 48% on F (27% on F1 and 21% on F2).", "At 300 K its phonons are strongly damped. Heat then also shifts their frequencies, which is left out, and can change the value by a third or more.", "A separate calculation of its harmonic spectrum, by frozen waves, found no imaginary mode at its own wavevectors.", "The remaining notes are on the crystal's structure and ground state.", "The crystal's relaxation began in space group R-3c with 8 atoms in the primitive cell, and didn't keep that symmetry."]}, "run_times": {"this_property": ["Drawing of randomly displaced supercells: 1 s on 4 vCPUs (Intel Xeon).", "r²SCAN+U single point, 148 runs (spin-polarised): from 19 s (24 atoms, 24 k-points) to 2.4 min (40 atoms, 25 k-points) on 16 vCPUs, summing to 2.0 h.", "r²SCAN+U single point, 34 runs (spin-polarised): from 53 s to 4.5 min (both of those: 24 atoms, 18 k-points) on 4 vCPUs (AMD EPYC), summing to 65 min.", "PBEsol+U single point, 4 runs (8 atoms, spin-polarised): from 6 s (48 k-points, light settings) to 11 s (100 k-points) on 4 vCPUs (AMD EPYC), summing to 36 s.", "PBEsol+U search for the lowest filling of the orbitals, 2 runs (8 atoms, 3×3×3 k-mesh, spin-polarised, light settings): 5 to 26 s each on 4 vCPUs (AMD EPYC).", "PBEsol+U relaxation, 2 runs (8 atoms, spin-polarised): 19 s (7×7×7 k-mesh, 2 steps) and 20 s (100 k-points, 15 steps) on 16 vCPUs (AMD EPYC).", "PBEsol+U single point with band energies, 2 runs (8 atoms, 7×7×7 k-mesh, spin-polarised): 11 s (bands at 261 k-points) and 13 s (bands at 44 k-points) on 16 vCPUs (AMD EPYC).", "PBEsol+U DFPT permittivity and Born charges with their ground state (8 atoms, 5×5×5 k-mesh, 6×6×6 k-mesh for the field's response in a reduced basis, 800-point k-mesh for the sum of the electric susceptibility, spin-polarised): 2.5 min on 16 vCPUs (AMD EPYC).", "phono3py and FourPhonon, phonon Boltzmann transport with three-phonon scattering and randomly sampled four-phonon processes, after a fit of force constants to given forces (8 atoms, 1,386 three-phonon q-points): 8.9 min on 16 vCPUs (Intel Xeon).", "Together these used 40 vCPU-hours."]}}